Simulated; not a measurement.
{"material": "amorphous Al₃₉Hf₃₇Zr₂₄ oxide", "nominal_atomic_percent": {"Al": 13.9, "Hf": 13.19, "O": 64.35, "Zr": 8.56}, "how_its_cells_were_made": "The learned potential PET-MAD-S 1.6 cooled 6 melts of about 100 atoms (starting temperature 4200 to 4500 K) at 92 to 98 K/ps, with its pressure corrected to DFT's, to 45% of their starting temperature, and then to 300 K in a few ps. VASP, in r²SCAN+rVV10 without spin, then relaxed each glass's atoms and volume at 0 K. Springs kept the hot anions from pairing. So fast a quench leaves more disorder than a real glass has, and the composition may really crystallise or unmix.", "cell": "Number 6 of 6. One cell's values scatter about the glass's.", "atoms_in_the_cell": {"Al": 14, "Hf": 13, "O": 65, "Zr": 9}, "structure": {"method": "A learned potential's quench, last relaxed in r²SCAN+rVV10 by our DFT code.", "cubic_cell_side_angstrom": 10.451, "positions_angstrom": {"Al": [[9.09, 6.3, 3.33], [3.61, 4.21, 2.0], [0.79, 7.39, 0.76], [7.89, 3.94, 5.56], [1.95, 1.63, 7.51], [4.16, 0.33, 3.45], [6.98, 9.32, 6.6], [6.45, 8.32, 3.68], [5.58, 5.81, 7.9], [4.64, 0.72, 6.53], [3.27, 4.73, 6.55], [7.31, 6.31, 1.2], [8.75, 9.21, 0.21], [5.35, 0.02, 1.16]], "Hf": [[7.03, 0.87, 9.13], [8.36, 6.78, 6.43], [0.1, 8.79, 8.03], [1.49, 1.32, 2.04], [6.14, 8.15, 9.67], [9.41, 1.18, 6.4], [5.41, 5.0, 4.42], [7.91, 4.07, 9.0], [3.49, 7.77, 2.82], [1.05, 6.53, 5.39], [6.98, 1.35, 4.21], [6.42, 2.98, 1.28], [10.09, 1.71, 9.69]], "O": [[6.93, 9.97, 0.36], [2.98, 1.25, 9.05], [5.15, 9.25, 2.61], [2.01, 7.08, 3.85], [3.39, 0.42, 1.61], [5.53, 1.5, 7.84], [3.44, 4.39, 4.66], [1.47, 6.08, 10.14], [5.5, 1.71, 10.39], [7.5, 9.87, 3.71], [2.25, 3.27, 2.42], [8.35, 4.72, 7.04], [0.91, 2.85, 8.51], [7.92, 7.6, 0.08], [5.49, 6.8, 0.66], [9.67, 4.66, 9.52], [6.35, 3.28, 5.06], [2.71, 1.38, 3.95], [9.93, 10.25, 5.04], [1.01, 0.51, 0.2], [0.99, 1.86, 5.93], [8.8, 2.55, 5.1], [1.39, 4.6, 6.29], [3.36, 2.84, 6.97], [10.22, 7.37, 2.2], [8.97, 10.44, 9.37], [7.65, 7.39, 2.74], [6.95, 7.96, 5.45], [2.85, 6.58, 6.44], [8.01, 2.4, 10.36], [7.04, 6.73, 8.1], [5.27, 4.09, 2.6], [2.92, 0.24, 6.64], [1.28, 8.6, 6.17], [8.62, 5.21, 2.03], [5.65, 1.29, 2.48], [4.54, 7.1, 8.63], [4.01, 4.0, 0.27], [10.4, 6.63, 7.39], [6.99, 4.72, 0.32], [2.44, 8.15, 0.97], [8.54, 2.19, 8.06], [7.83, 2.55, 2.66], [5.09, 9.4, 6.63], [7.74, 5.48, 4.68], [0.09, 2.66, 0.98], [0.11, 4.8, 3.93], [3.09, 4.82, 8.48], [5.13, 0.89, 4.87], [6.79, 9.5, 8.34], [4.63, 9.47, 10.23], [9.64, 7.27, 4.76], [10.36, 8.37, 10.01], [0.27, 2.09, 3.48], [5.01, 5.35, 6.36], [3.3, 9.31, 4.32], [1.01, 9.97, 3.0], [2.23, 8.73, 8.58], [5.14, 6.94, 3.76], [8.79, 8.7, 7.09], [7.5, 0.5, 6.13], [3.27, 5.9, 1.86], [5.85, 4.19, 8.53], [0.43, 0.41, 7.83], [9.27, 10.08, 1.61]], "Zr": [[4.24, 2.87, 8.9], [1.65, 3.28, 4.52], [1.55, 10.37, 4.94], [2.7, 9.93, 10.16], [0.84, 4.96, 8.46], [3.56, 6.05, 10.27], [9.49, 9.18, 3.25], [9.61, 3.49, 2.52], [3.32, 8.46, 6.88]]}}, "density": {"method": "The volume that VASP's r²SCAN+rVV10 gave after the learned potential's quench.", "known_error": "It was 4% from the measured density (root mean square) in 45 oxide glasses and dense films.", "g_per_cm3": 6.63}, "thermal_conductivity": {"method": "Calculated by the harmonic theory of Allen and Feldman, in r²SCAN+rVV10 without spin, by our plane-wave PAW DFT code. That relaxed the cell's atoms again at its volume, to 0.003 eV/Å, and found its force constants by perturbation theory, at 500 eV and Γ. They were interpolated to 4×4×4 wavevectors, with the long-ranged forces of the Born charges. A mode's diffusivity sums its couplings to the others by the heat flux, and we gave that sum's delta function a Gaussian's standard deviation of 1.3 meV, which is four spacings of the lower half of the modes. The modes have Bose–Einstein statistics, and the structure is frozen at every temperature. Anharmonicity, the long free paths of sound waves, any electrons' heat and a film's interfaces are left out.", "known_error": "It usually reads low, and it failed its check on films. For about 55 bulk oxide glasses at room temperature, it gave a median 0.8 of the measured value, and 0.65 to 1.1 for eight in ten. About a quarter of those were measured as diffusivities, which we multiplied by our own heat capacities. For 19 oxide and nitride films the median was 0.8 too, but that range was 0.5 to 1.6, and it predicted the changes between one laboratory's films no better than assuming none. In–Zn and In–Ga–Zn oxides read 0.45 to 0.75, and no oxide of Hf or Zr could be checked. Other temperatures are nearly unchecked, and the cold values can be much lower still, as Si₃N₄'s was at 100 K.", "at_300_k_w_per_m_k": 0.951, "along_x_y_and_z_at_300_k_w_per_m_k": [1.0, 0.889, 0.964], "by_temperature_w_per_m_k": {"100 K": 0.404, "150 K": 0.6, "200 K": 0.754, "250 K": 0.868, "300 K": 0.951, "400 K": 1.06, "500 K": 1.12, "600 K": 1.15}}, "dielectric_response": {"method": "Perturbation theory in r²SCAN+rVV10 by our DFT code, on a shifted 2×2×2 mesh, with the ions' part from the harmonic modes at Γ. One soft mode can dominate that part in a cell.", "known_error": "These weren't themselves checked against measurements. In 356 oxide cells both constants were a median 2% above those of a method in VASP, whose static constant erred by about 25% against measured oxides. That one was 1.6 to 1.8 times too high for five of nine films with much La or Zr, and only 0.4 to 0.6 of the four highest measured constants, those of Nb₂O₅, SrTa₂O₆, LaLuO₃ and a bismuth borate.", "electronic_dielectric_constant": 4.06, "static_dielectric_constant": 18.8, "mean_born_charges_e": {"Al": 3.06, "Hf": 4.94, "O": -2.33, "Zr": 4.95}}, "run_times": ["r²SCAN+rVV10 relaxation, perturbation theory with a field and Allen–Feldman sums in our DFT code (101 atoms): 632 s on 16 vCPUs (AMD EPYC)."]}